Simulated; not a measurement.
{"fragment": "CH3C(N)NH", "formula": "C2H4N2", "face": "CoAl(110)", "about": "Part of a network of reactions for the thermal atomic layer deposition of CoAl on itself. The slab was cut from the crystal at rev-vdW-DF2's lattice (a = 2.839 Å), and is 6.2 Å thick, with its lowest 50% of atoms held and Al and Co outermost. It's the face that NiAl and RhAl have lowest in rev-vdW-DF2, and its surface energy is 5% above that of CoAl's own lowest, (210), at the middle of the film's range of chemical potentials. In rev-vdW-DF2's tests of this slab with Cl, CO and an adatom, a finer k-mesh than the energies' moved an energy of adsorption by up to 0.02 eV (0.8%), a wider cell (where the site was the same) by 0.006 eV (0.3%), and more held layers by 0.04 eV (1.9%), where the percentages are of those energies' mean size. The clean slab has no moment in rev-vdW-DF2, but r²SCAN+rVV10 has a magnetic state that is 41 meV an atom lower, which isn't used.", "method": "Plane-wave PAW DFT. rev-vdW-DF2 made the structures and vibrations, from starts that learned potentials proposed, and r²SCAN+rVV10, optB88-vdW and RPBE are single points on those structures. optB88-vdW is close kin to rev-vdW-DF2, so their agreement shows little, and RPBE has no dispersion, so it binds large fragments too weakly. A star marks what is adsorbed. Each fragment is alone in its cell on a clean face, where a film that grows is crowded and rough. Energies are electronic, with no zero-point energy unless they say so. The slab is Al32Co32, with its lowest 32 atoms held, in a cell of 0.91 nm² by 25 Å, with a dipole correction. Its k-mesh is 2×2 shifted for structures and 3×3 shifted for energies, which are extrapolated from a Gaussian smearing of 0.2 eV. Each energy had a search for lower electronic states. rev-vdW-DF2's also tested for a magnet, and the other methods have spin only where it found one. Free molecules and solids were relaxed in rev-vdW-DF2 too, in cells and meshes of their own, and each method has one cutoff for them and the slab. Atoms count as bonded within 1.22 times the sum of their covalent radii plus 0.1 Å, and hollows of different stacking aren't told apart. Wavenumbers are with the slab held still, so by the reduced mass the stretch of a bond to one of its atoms is too low, by up to about half where that atom is much the lighter.", "search": "The learned potential PET-MAD relaxed 112 starts, which were made by docking it at random sites. It then tried 64 changes to the lowest. Another learned potential relaxed 144 more starts. DFT relaxed 5 of the proposed structures.", "known_errors": ["Against 9 binding energies of H, O and small molecules on Ru, Rh and Ir, derived from measurements, the mean absolute error was 0.33 eV (29% of the mean size) in rev-vdW-DF2, 0.49 (43%) in r²SCAN+rVV10, 0.33 (29%) in optB88-vdW and 0.29 (25%) in RPBE. In rev-vdW-DF2, all of them were too strong. RPBE's error is mostly that of NH₃ and two alkanes, which it binds too weakly or not at all. In rev-vdW-DF2, 7 differences between them of over 0.2 eV (0.61 on average) were 25% off, and 100% had the right sign. So rev-vdW-DF2 missed our pass mark (0.2 eV and 25%, with differences under 50% off and 85% right in sign). Trends between faces are barely tested. No measured case had a halogen, a precursor or a large ligand, or was on Mo or a compound.", "A random 75 early fragments were searched again, about three times as hard and from another seed. In rev-vdW-DF2 that found a state over 0.1 eV lower (3% of a mean formation energy) in 6 of them, by at most 0.8 eV. The larger ones among them had had about 50 to 65 starts on PET-MAD, where later ones have 112."], "first_starts_that_became_something_else_on_PET-MAD": {"cyclo[C(CH3)NHN]*": 1}, "formation_energy_eV": {"reaction": "2 CH4(g) + 2 NH3(g) → CH3C(N)NH* + 5 H2(g)", "rev-vdW-DF2": 1.28, "r²SCAN+rVV10": 1.45, "optB88-vdW": 1.22, "RPBE": 2.82, "range": "1.60 eV, 95% of their mean size (0.23 eV without RPBE)", "signs": "agree"}, "in_rev-vdW-DF2": {"bonded": "C to 1 Co; N to 1 Al and 2 Co; N to 1 Al and 1 Co", "bonds_to_the_slab_Å": {"C5–Co(s)": [2.05], "N6–Al(s)": [1.86], "N6–Co(s)": [1.89, 2.1], "N7–Al(s)": [1.98], "N7–Co(s)": [2.12]}, "own_bonds_Å": {"C1–H2": 1.1, "C1–H3": 1.1, "C1–H4": 1.1, "C1–C5": 1.5, "C5–N6": 1.35, "C5–N7": 1.38, "N7–H8": 1.03}, "bader_charge_e": -1.45, "bader_charges_e": {"C1": 0.03, "H2": 0.02, "H3": 0.04, "H4": 0.03, "C5": 0.8, "N6": -1.41, "N7": -1.32, "H8": 0.37}, "work_function_eV": {"clean": 5.0, "with_it": 4.11}, "d_band_centre_of_the_bonded_atoms_when_clean_eV": -0.72, "largest_move_of_a_slab_atom_Å": 0.26, "wavenumbers_cm-1": "120 159 189 226 294 315 397 520 537 658 813 898 985 1005 1158 1281 1354 1389 1425 1430 2933 3001 3034 3352", "poses_and_their_eV_above_it_on_the_structures_mesh": [["C to 1 Co; N to 1 Al and 2 Co; N to 1 Al and 1 Co", 0.0], ["N to 1 Al and 2 Co; N to 1 Al", 0.09], ["C to 1 Co; N to 1 Al and 2 Co; N to 1 Al and 1 Co", 0.12], ["C to 1 Co; N to 2 Al and 1 Co; N to 1 Al and 1 Co", 0.23], ["C to 1 Al; N to 1 Al and 2 Co; N to 1 Al and 1 Co", 0.33]], "structure_Å": "C1 0.00 0.00 3.07; H2 -0.25 -1.05 3.27; H3 -0.93 0.57 2.90; H4 0.50 0.42 3.96; C5 0.91 0.13 1.89; N6 0.94 1.23 1.10; N7 1.92 -0.78 1.65; H8 1.87 -1.62 2.23; Co(s) 0.65 -0.51 -0.04; Al(s) -0.42 1.96 0.05; Co(s) 2.26 1.72 -0.17; Al(s) 3.19 -0.60 0.13"}, "run_times": ["a search for a fragment's poses with the learned potential PET-MAD (72 atoms): 400 s on 16 vCPUs (AMD EPYC).", "relaxations with a learned potential, and not DFT (72 atoms): 22 s on one shared H100.", "rev-vdW-DF2 relaxation of a slab, 6 runs (64 to 72 atoms): 17 to 269 s each on 16 vCPUs (AMD EPYC, Intel Xeon).", "rev-vdW-DF2 single point on a slab, with a search for lower electronic states, 4 runs (64 to 72 atoms): 11 to 423 s each on 16 vCPUs (AMD EPYC, Intel Xeon).", "r²SCAN+rVV10 single point on a slab, with a search for lower electronic states, 2 runs (64 to 72 atoms): 66 to 92 s each on 16 vCPUs (AMD EPYC).", "optB88-vdW single point on a slab, with a search for lower electronic states, 2 runs (64 to 72 atoms): 23 to 41 s each on 16 vCPUs (AMD EPYC, Intel Xeon).", "RPBE single point on a slab, with a search for lower electronic states, 2 runs (64 to 72 atoms): 18 to 20 s each on 16 vCPUs (AMD EPYC).", "rev-vdW-DF2 force constants of an adsorbate by finite differences in the DFT code, 2 runs (72 atoms): 310 to 505 s each on 16 vCPUs (Intel Xeon)."]}